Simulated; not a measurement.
{"formula": "Sn2Ta2O7", "space_group": "Fd-3m", "property": "relaxed structure and ground state", "method": {"name": "r²SCAN", "program": "dft", "spin_orbit_shift_from": {"band gap": "r²SCAN+SOC", "formation energy": "r²SCAN+SOC"}, "in_general": "The crystal is relaxed with density functional theory in a plane-wave PAW code, using r²SCAN, a meta-GGA functional, with spin. DFT starts from a learned potential's guess (PET-MAD or PET-OMat) where that lies near the starting structure, and from the starting structure too where the guess goes far. A few collinear magnetic orders are tried wherever a moment survives, and the relaxation keeps the starting symmetry unless such an order lowers it. All this is at 0 K, for perfectly ordered crystals, without zero-point energy, spin–orbit coupling, a Hubbard U or long-range dispersion forces."}, "structure": {"origin_choice": 2, "cell": {"a": 10.629}, "sites": [["Sn", "16c", 0, 0, 0], ["Ta", "16d", 0.5, 0.5, 0.5], ["O", "8a", 0.125, 0.125, 0.125], ["O", "48f", 0.4377, 0.125, 0.125]], "relaxed_in": "r²SCAN", "starting_structure": "a calculated one from the Materials Project", "before_relaxation": {"space_group": "Fd-3m", "origin_choice": 2, "cell": {"a": 10.729}, "sites": [["Sn", "16c", 0, 0, 0], ["Ta", "16d", 0.5, 0.5, 0.5], ["O", "8a", 0.125, 0.125, 0.125], ["O", "48f", 0.438, 0.125, 0.125]]}}, "values": {"volume_Å3_per_atom": 13.65, "density_g_per_cm3": 7.87, "formation_energy_eV_per_atom": -2.362, "cohesive_energy_eV_per_atom": 6.21, "band_gap_eV": 1.65, "least_direct_gap_eV": 1.8, "formation_energy_with_spin_orbit_eV_per_atom": -2.353, "band_gap_with_spin_orbit_eV": 1.6, "magnetic_order": "none"}, "notes_on_the_results": {"notes": ["Relaxed Sn₂Ta₂O₇: space group Fd-3m, 22 atoms in the primitive cell, 13.65 Å³ per atom, 7.87 g/cm³", "Neighbours: Sn has 8 O (2 at 2.30 and 6 at 2.74 Å, the nearest two 180° apart). Ta has 6 O at 1.99 Å [TaO₆ octahedron]. O1 has 4 Sn at 2.30 Å. O2 has 2 Ta at 1.99 Å (141° apart) and 2 Sn at 2.74 Å. The shortest Sn–Sn distance is 3.76 Å, Sn–Ta 3.76 Å and Ta–Ta 3.76 Å.", "Formation energy: −2.362 eV per atom, from grey Sn (space group Fd-3m), bcc Ta (space group Im-3m) and O₂ molecules.", "Magnetism: no moments survive from a start with parallel spins.", "Band gap (r²SCAN): 1.65 eV, indirect, from L to Γ. The least direct gap is 1.80 eV, at L.", "Band gap in r²SCAN, with spin–orbit coupling: 1.60 eV, against 1.65 eV without it. With it the least direct gap is 1.63 eV.", "In r²SCAN the coupling raises the formation energy by 0.009 eV per atom, to −2.353."]}, "run_times": {"this_calculation": ["r²SCAN single point, 3 runs (22 atoms): from 5 s (3×3×3 k-mesh) to 8 s (5×5×5 k-mesh) on 4 vCPUs (AMD EPYC), summing to 21 s.", "r²SCAN relaxation (22 atoms, 3×3×3 k-mesh, 4 steps): 7 s on 4 vCPUs (AMD EPYC).", "r²SCAN single point with band energies, 2 runs (22 atoms, 3×3×3 k-mesh): 6 s (bands at 8 k-points) and 9 s (bands at 21 k-points) on 4 vCPUs (AMD EPYC).", "r²SCAN+SOC single point with band energies (22 atoms, 3×3×3 k-mesh, bands at 6 k-points): 7 s on 16 vCPUs (AMD EPYC).", "Together these used 4.7 vCPU-minutes."]}}